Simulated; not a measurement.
{"formula": "CrCo5Ga4", "space_group": "P4/mmm", "property": "magnetic ground state among collinear orders", "method": {"name": "r²SCAN", "program": "dft", "known_error": "On metals of V to Ni other than oxides and halides in our tests, it told rightly whether a magnet has a net moment or is an antiferromagnet in 82 of 96, made strong magnets' net moments 14% too large on average, and gave moments to 13 of 22 that have no magnetic order. Its competing phases and elements may have used any of our builds. Put on one zero, their energies agreed within 0.13 meV per atom in nine of ten, but about one magnetic run in fifty ended in another state."}, "notes": ["The moments are spins alone, and a site's is that within a sphere whose radius is about 0.4 of its atom's shortest bond.", "A label such as Co1 counts that element's sites, in the structure's order.", "The polarisation is averaged over about 0.1 eV.", "Moments that are too large can reverse the polarisation's sign, as they do in iron.", "r²SCAN puts the magnetic metals Cr, Fe and Co too low in energy beside many of their compounds, so one that has been made can seem unstable, most of all where that element is among its competing phases.", "In our tests r²SCAN made most magnetic metals' net moments too large, a few by over half. A weak moment can be several times too large, and even a large one may not be real."], "caution": "Some of these results are doubtful; see the notes after them.", "values": {"magnetic_order": "ferromagnetic", "kind_of_order_is_decided_in_this_method": false, "net_moment_μB_per_formula_unit": 4.1, "magnetisation_T": 0.41, "site_moments_μB": {"Cr": 1.75, "Co1": 0.61, "Co2": 1.21, "Co3": -0.22}, "spin_polarisation_at_fermi_level_percent": 53, "list_of_orders": [{"order": "parallel spins", "energy_meV_per_magnetic_atom": -1.2}, {"order": "parallel spins on Cr, Co2 and Co3 with Co1 opposed", "energy_meV_per_magnetic_atom": 0}, {"order": "spins opposed in none of the Co2–Cr pairs at 2.45 Å, none of the Co2–Co3 pairs at 2.90 Å and all of the Co3–Co3 pairs at 5.67 Å (0.5 to 1.1 μB on only 4/5 of the Co)", "energy_meV_per_magnetic_atom": 4.7}, {"order": "spins opposed in all of the Co2–Cr pairs at 2.45 Å, all of the Co1–Co3 pairs at 2.83 Å, none of the Co2–Co3 pairs at 2.90 Å and none of the Co3–Co3 pairs at 5.67 Å (2.2 μB on Cr)", "energy_meV_per_magnetic_atom": 181}]}, "structure": {"cell": {"a": 2.849, "c": 14.284}, "sites": [["Cr", "1a", 0, 0, 0], ["Co", "1d", 0.5, 0.5, 0.5], ["Co", "2h", 0.5, 0.5, 0.0983], ["Co", "2h", 0.5, 0.5, 0.3012], ["Ga", "2g", 0, 0, 0.1975], ["Ga", "2g", 0, 0, 0.4005]], "relaxed_in": "r²SCAN", "starting_structure": "a calculated one from the Alexandria database"}, "ground_state": {"method": "r²SCAN", "program": "dft", "energy_above_hull_meV_per_atom": 30}, "notes_on_the_results": {"notes": ["By their coarse meshes of k-points, the list's energies can be several meV off.", "The magnetic order is undecided, since the lowest states are too close to rank with confidence. One of them has opposed spins and no net moment, and the values are for another.", "This is the lowest state found from 30 collinear starts. The list's distances and energies, per magnetic atom, are from rougher runs with fewer k-points, on the structure relaxed from parallel spins. With the two compared states relaxed and with the full k-points, the best other state (spins opposed in none of the Co2–Cr pairs at 2.45 Å, all of Co1–Co3 at 2.83 Å, half of Co2–Co3 at 2.90 Å and none of Co3–Co3 at 5.67 Å) lies 0.9 meV per magnetic atom higher. The list leaves out further states, from +32 up. The atoms that count as magnetic here are all of the Cr and 3/5 of the Co."]}}